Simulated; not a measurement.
{"reaction": "[VF₅(H₂O)] + e⁻ ⇌ [VF₅(H₂O)]⁻", "what": "Reduction of V(V) with 5 × fluoride, at a net charge of 0, to V(IV), with no proton", "ligand": {"name": "fluoride", "as_a_neutral_molecule": "HF", "SMILES_without_its_movable_protons,_and_with_its_donors_numbered": "[F-:1]"}, "about": "An equilibrium in water at 25 °C and infinite dilution, of the sort that decides what wet etches, cleans and polishes dissolve and keep in solution. A complex here has one central atom, and is given in its lowest form found, with whatever number of bound waters that has. Ions and ligands are crossed to fill series, so many of these species would really precipitate, polymerise or react further, or form too slowly to be seen, and none of that is considered.", "series": ["Reduction of M(V) with 5 × fluoride, at a net charge of 0, to M(IV), with no proton", "Reduction of V(V) with 5 × L, at a net charge of 0, to V(IV), with no proton", "Reduction of V(V) with n × fluoride, at a net charge of 0, to V(IV), with no proton", "Reduction of V(V) with 5 × fluoride, at a net charge of q, to V(IV), with no proton"], "method": {"solvent": "There are two models of the water, both inside a continuum. The fuller one gives each solute 12 explicit outer waters, beyond any that are bound to its centre. The other has no outer waters. The continuum has no hydrogen bonds, and hydrates small or highly charged ions too weakly, so without outer waters a reaction that neutralises charge is often too favourable by many powers of ten.", "structures": "The learned potential OrbMol-v2, with a cheap continuum and corrections from DFT, searched the number of bound waters, the donors, the protons' places, the shape and the conformation. The lowest forms were then relaxed in B3LYP-D4 by PySCF, in C-PCM water with SMD's radii, with def2-SVP on H to F, def2-TZVP on heavier atoms (less the main groups' f functions), and diffuse functions on N, chalcogens and halogens. They were ranked by their free energy in ωB97M-V, the main method, less 8 kJ/mol for each bound water, which is our estimate of its gain from outer waters. The lowest was given outer waters, as were any close second and any likely form with one or two more bound waters, which may last only among outer ones. The lowest of those was then taken, by that method and the potential's vibrations, or by DFT's own where those were in doubt. It's used in every method. The model with no outer waters uses the form from which that cluster was begun, which needn't be its own lowest. Except under its clusters, a species is described below as it is with no outer waters.", "outer_waters": "The learned potential searched about 250 arrangements of the outer waters on that form, and B3LYP-D4 relaxed the whole of the likeliest cluster in which the solute keeps its protons and ligands. Its vibrations are from one-sided differences of DFT's forces, less the potential's estimate of their anharmonic error. A solute X has the chemical potential of X(H₂O)₁₂, less that of (H₂O)₁₂ at a twelfth of the liquid's concentration. One minimum so stands for the liquid's many arrangements. Bound waters may come off as it relaxes, which leaves more than 12 outer ones, and those further ones are subtracted at water's own chemical potential. The solute's conformation isn't searched again among the waters, so it may keep an inner hydrogen bond that they would really open. A free ligand, or an ion with only water's ligands, usually has the mean of two or three independent searches. Any CCSD(T) value with outer waters is ωB97M-V's, plus what CCSD(T) changes in the reaction without them, in which each proton is for this counted as H₃O⁺ less H₂O. There is none if a species has another form among the waters.", "free_energies": "All methods share the terms for nuclear motion: a rigid rotor with B3LYP-D4's unscaled harmonic vibrations, from differences of its forces, with Grimme's free-rotor entropy for modes under about 100 cm⁻¹. Small imaginary wavenumbers, which waters' nearly free turns often give, count as real. The terms include the spin's multiplicity and the symmetry number, which for a complex and its clusters is that of its donors on the nearest ideal polyhedron, halved if it's chiral and its ligand isn't. A linear complex has the whole molecule's, if that is larger. Other forms, conformers and orbital degeneracy aren't counted. Solutes are at 1 mol/L, and water is the pure liquid.", "stand_ins": "So it searched again, with a closed-shell element standing in for the centre, for the outer waters of [VF₅(H₂O)], and for the forms and outer waters of [VF₅(H₂O)]⁻. DFT relaxed both results with the real element, and the second was taken if it was clearly lower or a new form.", "energies": "Final energies are single points by PySCF, in the def2-TZVPD basis with density fitting, in SMD's continuum of water at 25 °C, with SMD18's radii for Br and I and at least 2 Å for each metal. Elements past Kr have def2's scalar-relativistic core potentials, and there is no other relativity, no spin–orbit coupling and no counterpoise correction. The second continuum is C-PCM, with 1.2 times the van der Waals radii (1.32 Å for H, and at least 2.4 Å for metals) and no surface tensions. The values in a vacuum are on the same structures. There most ions with two or more negative charges don't bind their last electrons, which only the basis holds in. Open shells are unrestricted. Several fillings of the centre's open shell were tried where its levels lie close.", "water": "With outer waters, a water molecule's chemical potential is the step from (H₂O)₁₂ to (H₂O)₁₃, by the means of about 16 searches of each. Without them, it's that of one molecule in the continuum, at 55.34 mol/L.", "protons": "With outer waters, the proton's chemical potential is calculated, as the step from (H₂O)₁₂ to H⁺(H₂O)₁₂. Without them it isn't calculated: its hydration free energy is −1112.5 kJ/mol, which Tissandier and colleagues derived from measurements (as given by Kelly, Cramer and Truhlar, J. Phys. Chem. B 111, 408).", "electrons": "The electron is at the standard hydrogen electrode, with H₂ gas at 1 bar calculated in the same method.", "properties": "Charges, spins and Wiberg's bond orders are of ωB97M-V's orbitals in SMD, in intrinsic atomic orbitals that are built on the free atoms' Hartree–Fock orbitals. The frontier levels are that calculation's too, where the lowest empty one is often a diffuse state, and the dipole is about the centre of mass.", "tests": "Of 464 species that were searched again with twice the starts, 13 came out over 14 kJ/mol lower with outer waters, which is 2.5 powers of ten in a constant, and 13 as much higher. The largest fall was 25 kJ/mol. Of 925 searches of outer waters on ions that had several, 1 ended over 25 kJ/mol above their middle one, or the lower of two. Such a stray is left out, but wouldn't be noticed in a complex with a ligand, which nearly always has only one. In 189 reactions with no outer waters, ωB97M-V/def2-QZVPPD was 2.9 kJ/mol from the main method on average (4.2% of their free energies' mean size). In 189 reactions with no outer waters, ωB97M-V by Psi4 was 0.9 kJ/mol from the main method on average (1.3% of their free energies' mean size).", "runs": "The runs below include those on rival forms, whose warnings needn't apply to the forms that are used."}, "no_value_with_outer_waters": "No cluster of [VF₅(H₂O)] lasted in DFT: in 5 attempts, a hydroxide or hydronium ion split off.", "results": [{"model": "with no outer waters", "equation": "[VF₅(H₂O)] + e⁻ ⇌ [VF₅(H₂O)]⁻", "known_error": "Against 76 potentials that were measured, or follow from measured constants, ωB97M-V's values with no outer waters were 0.47 V off on average (83% of their mean size), with a mean error of +0.43. The other methods' average misses were: PBE0-D3(BJ) 0.36, r²SCAN-D4 0.27, LC-ωPBE-D3(BJ) 0.44, CCSD(T) 0.29 (on 12). Between like-charged cases that differ only in the ion or the ligand, the 104 changes were off by 29% of their measured mean size, and 99% of the 83 of 0.2 V or more had the right sign. Within one oxidation state, the 46 changes were off by 18% of their measured mean size, and 100% of the 35 of 0.2 V or more had the right sign. The check of ωB97M-V, whose marks were 0.3 V, 50% and 85%, was missed. For the 5 with this case's charges, the mean error was +0.32, with a standard deviation of 0.23. Too few have this ion or this ligand to give an error for those.", "standard potential against the hydrogen electrode, in V": {"ωB97M-V": 2.61, "PBE0-D3(BJ)": 2.2, "r²SCAN-D4": 1.43, "LC-ωPBE-D3(BJ)": 2.43}, "agreement": "The 4 methods agree in sign, and span 1.18, or 45% of ωB97M-V's value. They share the structures and the model of the water, whose errors aren't in that spread.", "in_another_continuum": {"ωB97M-V in C-PCM": 2.64}}], "free_energy's_parts_kJ_per_mol, with H₂ as the reductant": {"ωB97M-V energy in a vacuum": 1123.0, "ωB97M-V SMD solvation": -238.7, "the protons' cited hydration": -1112.5, "B3LYP-D4 nuclear motion, with spin and symmetry": -24.0, "total with no outer waters": -252.2}, "species": [{"species": "[VF₅(H₂O)]", "spin": "singlet", "coordination_number": 6, "shape": "octahedral", "opposite_each_other": ["F and F", "F and F", "F and H₂O"], "bonds_to_the_centre": [{"donor": "F", "B3LYP-D4_lengths_Å": [1.723, 1.755, 1.756, 1.761, 1.763], "ωB97M-V_bond_orders": [0.93, 0.84, 0.84, 0.84, 0.83]}, {"donor": "H₂O", "B3LYP-D4_lengths_Å": [2.111], "ωB97M-V_bond_orders": [0.32]}], "ωB97M-V_charges_e": {"V": 1.79, "F, on average": -0.4, "H₂O": 0.21}, "most_positive_proton": {"on": "O", "ωB97M-V_charge_e": 0.45, "B3LYP-D4_bond_length_Å": 0.974}, "ωB97M-V_levels_eV": {"highest filled": -13.131, "lowest empty": -3.095}, "ωB97M-V_dipole_D": 5.95, "ωB97M-V_SMD_solvation_energy_kJ_per_mol": -44.6, "B3LYP-D4_zero_point_energy_kJ_per_mol": 96.6, "symmetry_number": 4, "searched": {"relaxations by the learned potential": 352, "constitutions ranked by DFT": 12, "forms that DFT began to relax": 12}, "B3LYP-D4_harmonic_wavenumbers_cm⁻¹": "113 125 155 164 258 266 273 280 293 336 338 488 555 660 662 666 705 741 1572 3712 3787", "B3LYP-D4_atoms_Å": "V 0.000 0.000 0.000; F -1.701 -0.133 -0.437; F 0.556 -0.506 -1.550; F -0.096 -1.569 0.781; F 1.633 0.200 0.633; F -0.084 1.730 -0.287; O -0.692 0.613 1.897; H -0.470 1.519 2.177; H -0.485 0.029 2.649"}, {"species": "[VF₅(H₂O)]⁻", "spin": "doublet", "spins_tried": ["doublet"], "ωB97M-V_⟨S²⟩": 0.754, "coordination_number": 6, "shape": "octahedral", "opposite_each_other": ["F and F", "F and F", "F and H₂O"], "bonds_to_the_centre": [{"donor": "F", "B3LYP-D4_lengths_Å": [1.793, 1.795, 1.811, 1.861, 1.861], "ωB97M-V_bond_orders": [0.73, 0.73, 0.69, 0.58, 0.58]}, {"donor": "H₂O", "B3LYP-D4_lengths_Å": [2.175], "ωB97M-V_bond_orders": [0.25]}], "ωB97M-V_charges_e": {"V": 1.72, "F, on average": -0.57, "H₂O": 0.15}, "ωB97M-V_spin_on_the_centre": 0.95, "most_positive_proton": {"on": "O", "ωB97M-V_charge_e": 0.436, "B3LYP-D4_bond_length_Å": 0.972}, "ωB97M-V_levels_eV": {"highest filled": -10.259, "lowest empty": -0.863}, "ωB97M-V_dipole_D": 7.54, "ωB97M-V_SMD_solvation_energy_kJ_per_mol": -283.3, "B3LYP-D4_zero_point_energy_kJ_per_mol": 92.2, "symmetry_number": 4, "searched": {"relaxations by the learned potential": 352, "constitutions ranked by DFT": 6, "forms that DFT began to relax": 16}, "other_forms": [{"form": "[VF₅]⁻", "spin": "doublet", "shape": "trigonal bipyramidal", "donors": {"F": 5}, "free_energy_above_it_with_no_outer_waters_kJ_per_mol": {"ωB97M-V": 14.8, "PBE0-D3(BJ)": 7.9, "r²SCAN-D4": 15.9, "LC-ωPBE-D3(BJ)": 7.8}}], "B3LYP-D4_harmonic_wavenumbers_cm⁻¹": "92 127 156 164 221 236 238 258 279 284 305 467 493 538 577 582 610 653 1575 3744 3817", "B3LYP-D4_atoms_Å": "V 0.000 0.000 0.000; F -1.369 1.077 0.657; F 1.059 0.537 1.344; F 1.361 -1.103 -0.629; F 0.432 1.264 -1.223; F -1.198 -0.913 -0.976; O -0.538 -1.510 1.470; H -0.942 -2.307 1.089; H 0.203 -1.827 2.014", "its_clusters_with_outer_waters": [{"hydrogen_bonds_given_to_the_outer_waters": 2, "hydrogen_bonds_taken_from_them": 5, "ωB97M-V_charge_on_them_e": -0.02, "B3LYP-D4_bonds_to_the_centre_Å": {"F": [1.815, 1.816, 1.826, 1.856, 1.89], "H₂O": [2.007]}, "ωB97M-V_chemical_potential_less_that_with_no_outer_waters_kJ_per_mol": -5.7}], "the_first_cluster's_B3LYP-D4_atoms_Å": "V 0.000 0.000 0.000; F -0.544 1.732 0.026; F 0.797 0.188 1.666; F 0.403 -1.770 -0.006; F 1.570 0.425 -0.831; F -0.861 -0.197 -1.671; O -1.740 -0.481 0.878; H -2.329 -1.215 0.534; H -1.950 -0.350 1.847; O -2.959 2.793 0.938; H -3.598 2.057 0.763; H -2.098 2.436 0.645; O -4.025 -1.421 -3.874; H -3.339 -1.952 -3.393; H -4.865 -1.868 -3.689; O -0.033 -3.414 2.243; H 0.147 -2.947 1.405; H 0.020 -2.696 2.921; O -2.041 -2.615 -2.390; H -2.508 -2.706 -1.528; H -1.491 -1.819 -2.249; O 0.127 -1.217 3.923; H -0.805 -0.907 3.934; H 0.512 -0.685 3.196; O -3.500 3.473 -1.861; H -3.332 3.455 -0.898; H -3.505 2.521 -2.099; O -3.272 -2.486 0.087; H -3.114 -3.171 0.794; H -4.223 -2.300 0.091; O -2.621 -4.185 2.048; H -1.660 -3.947 2.147; H -2.629 -5.125 1.812; O -2.667 2.494 3.640; H -2.808 2.692 2.678; H -3.463 2.818 4.087; O -3.422 0.676 -2.165; H -2.498 0.408 -1.975; H -3.744 0.005 -2.812; O -2.398 -0.175 3.432; H -3.237 -0.616 3.634; H -2.550 0.797 3.589; O -4.685 0.757 0.257; H -4.423 -0.030 0.758; H -4.268 0.638 -0.634"}], "run_times": ["a search by a learned potential (OrbMol-v2, with a cheap continuum), with single points by B3LYP-D4 in C-PCM water in PySCF, 2 runs (3 to 12 atoms): 18 to 97 s each on 8 vCPUs (AMD EPYC, Intel Xeon).", "relaxation of the likeliest forms by B3LYP-D4 in C-PCM water, in PySCF, 2 runs (3 to 9 atoms): 17 to 195 s each on 4 vCPUs (AMD EPYC, Intel Xeon).", "a search by a learned potential (OrbMol-v2, with a cheap continuum), with single points and forces by B3LYP-D4 in C-PCM water in PySCF, 2 runs (9 to 15 atoms): 109 to 139 s each on 8 vCPUs (AMD EPYC).", "relaxation of the likeliest forms by B3LYP-D4 in C-PCM water, in PySCF, 3 runs (9 to 12 atoms): 202 to 413 s each on 8 vCPUs (AMD EPYC).", "vibrations by B3LYP-D4 in C-PCM water, in PySCF, 5 runs (2 to 9 atoms): 5 to 230 s each on 4 vCPUs (AMD EPYC, Intel Xeon).", "def2-TZVPD single points in PySCF, in four functionals in SMD water, and in ωB97M-V also in C-PCM and a vacuum, 6 runs (2 to 9 atoms): 5 to 265 s each on 4 vCPUs (AMD EPYC).", "a search for forms with more bound waters by a learned potential (OrbMol-v2, with a cheap continuum), with single points by B3LYP-D4 in C-PCM water in PySCF (12 atoms): 36 s on 8 vCPUs (AMD EPYC).", "a search of outer waters by a learned potential (OrbMol-v2, with a cheap continuum), 2 runs (45 atoms): 430 to 1,101 s each on 32 vCPUs (AMD EPYC, Intel Xeon).", "relaxation with outer waters by B3LYP-D4 in C-PCM water, in PySCF, 4 runs (45 atoms): 1,866 to 3,050 s each on 16 vCPUs (AMD EPYC).", "a search of outer waters by a learned potential (OrbMol-v2, with a cheap continuum), with a closed-shell stand-in for the centre, 2 runs (45 atoms): 1,192 to 1,268 s each on 32 vCPUs (AMD EPYC).", "a search by a learned potential (OrbMol-v2, with a cheap continuum and a closed-shell stand-in for the centre), with single points and forces by B3LYP-D4 in C-PCM water in PySCF (9 atoms): 106 s on 8 vCPUs (AMD EPYC).", "vibrations with outer waters by B3LYP-D4 in C-PCM water, in PySCF, 2 runs (45 atoms): 1,394 to 1,917 s each on 32 vCPUs (AMD EPYC).", "def2-TZVPD single points in PySCF, in three functionals in SMD water (45 atoms): 1,109 s on 16 vCPUs (AMD EPYC).", "relaxation by B3LYP-D4 in C-PCM water, in PySCF (2 atoms): 17 s on 4 vCPUs (AMD EPYC)."]}